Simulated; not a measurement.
{"formula": "Na2Ni2PtO6", "space_group": "C2/m", "property": "Bader charges", "method": {"name": "r²SCAN+U (U = 2.4 eV on Ni), with Bader's analysis of the density", "program": "our DFT code", "known_error": "In our tests on over 100 crystals, our DFT code's and VASP's mean charges of an element differed by 0.01 e in the median, and by about 0.3 e at most, in perchlorates, where our DFT code's match a calculation with all the electrons."}, "notes": ["A Bader charge is not an oxidation state: in a salt it's usually smaller, and in an alloy it also counts how the atoms share the space.", "Our own script averages the atoms' charges, and gives any maximum of the density on a bond between two like atoms of a non-metal or metalloid to those atoms.", "The values leave out spin–orbit coupling.", "The remaining notes are on the crystal's structure and ground state.", "In our tests on oxides, the gap in r²SCAN with a U missed measured ones by 0.5 eV on average, and was about as often too wide as too narrow.", "r²SCAN+U can choose the wrong magnetic order, or give one to a crystal that really has none."], "caution": "The crystal's structure or ground state is in some doubt; see the notes after the results.", "structure": {"cell": {"a": 5.284, "b": 8.735, "c": 5.674, "beta": 109.19}, "sites": [["Na", "4g", 0, 0.1724, 0], ["Ni", "4h", 0, 0.3348, 0.5], ["Pt", "2c", 0, 0, 0.5], ["O", "4i", 0.2724, 0, 0.3219], ["O", "8j", 0.2156, 0.177, 0.6933]], "relaxed_in": "r²SCAN+U (U = 2.4 eV on Ni)", "starting_structure": "a calculated one from the Alexandria database"}, "values": {"mean_charges_e": {"Na": 0.88, "Ni": 1.43, "Pt": 1.59, "O": -1.03}, "mean_basin_volumes_Å3": {"Na": 8.0, "Ni": 7.9, "Pt": 12.8, "O": 13.1}}, "ground_state": {"method": "r²SCAN+U", "program": "our DFT code", "energy_above_hull_meV_per_atom": 8, "magnetic_order": "antiferromagnetic"}, "notes_on_the_results": {"notes": ["The remaining notes are on the crystal's structure and ground state.", "In rougher runs, whose k-points may differ, another magnetic order lies only 0.1 meV per Ni below the one that is given, and has a gap in r²SCAN+U that is about 0.4 eV narrower."]}, "run_times": {"this_property": ["Our DFT code, r²SCAN+U single point with Bader charges (11 atoms, 336 k-points, spin-polarised): 36 s on 16 vCPUs (Intel Xeon)."]}}